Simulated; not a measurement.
{"formula": "MnPdCl6", "space_group": "P-31m", "property": "effective masses", "method": {"name": "r²SCAN+U+rVV10 without spin–orbit coupling or phonons, as the bare bands' conductivity masses, averaged over each edge's carriers at 300 K", "program": "The DFT code and BoltzTraP2 26.3.1"}, "notes": ["A carrier's mass is the harmonic mean over directions.", "The distance to the next band is the least at one k-point, among the states within 0.1 eV of the edge.", "The moments are held in their order, which a real crystal may have lost at 300 K. Another order, even of nearly the same energy, can halve or double a heavy mass.", "Values are capped at 50 mₑ. A heavier mass is only rough, and the interpolation's noise can make it far too light.", "These masses can depend strongly on the U, and with the same U two codes differed by a quarter in one of our tests. Real carriers in such a crystal may hop as small polarons, which are left out.", "The remaining notes are on the crystal's structure and ground state.", "In our tests on five chlorides and bromides, the gap in r²SCAN with a U was up to 1.5 eV too narrow.", "r²SCAN+U+rVV10 can choose the wrong magnetic order, or give one to a crystal that really has none."], "caution": "Some of these results are doubtful; see the notes after them.", "values": {"electron_mass_mₑ": 3.4, "electron_masses_by_direction_mₑ": {"in the ab plane": 6.1, "along c": 1.8}, "electron_density_of_states_mass_mₑ": 8.3, "effective_density_of_conduction_states_at_300_K_per_cm3": 6e+20, "distance_to_the_next_conduction_band_of_its_spin_eV": 0.0, "hole_mass_mₑ": 35, "hole_masses_by_direction_mₑ": {"in the ab plane": 26, "along c": "over 50"}, "hole_density_of_states_mass_mₑ": 27, "effective_density_of_valence_states_at_300_K_per_cm3": 3.5e+21, "distance_to_the_next_valence_band_of_its_spin_eV": 0.0}, "structure": {"cell": {"a": 6.071, "c": 6.159}, "sites": [["Mn", "1a", 0, 0, 0], ["Pd", "1b", 0, 0, 0.5], ["Cl", "6k", 0.3089, 0, 0.2732]], "relaxed_in": "r²SCAN+U+rVV10 (U = 1.7 eV on Mn)", "starting_structure": "a calculated one from the Alexandria database"}, "ground_state": {"method": "r²SCAN+U+rVV10", "program": "dft", "energy_above_hull_meV_per_atom": 53, "magnetic_order": "antiferromagnetic", "kind_of_order_is_decided_in_this_method": false}, "notes_on_the_results": {"notes": ["Holes: 25.5 mₑ in the ab plane and 130 along c, with a harmonic mean of 34.9. Their density-of-states mass, with all bands and valleys, is 26.7 mₑ. At the edge's own wavevector, the next band of its spin lies 0.06 eV lower. Among the states within 0.1 eV of the edge, that vertical distance falls to zero.", "The gap of these bands, 0.95 eV, is well under HSE06's, 1.83, but HSE06 can overstate the gaps of such compounds, so either may be the nearer.", "The magnetic cell is twice as large as the crystal's primitive cell. That folds the bands, so the next band can be the same one, brought from another wavevector.", "The remaining notes are on the crystal's structure and ground state.", "The crystal's relaxation moved far from the starting structure.", "The crystal's relaxation began in space group C2/m with 8 atoms in the primitive cell, and ended within 0.03 Å of the higher symmetry of space group P-31m.", "The crystal lies 53 meV per atom above another structure of this formula, one from our own calculations in space group P-31c.", "The magnetic order is undecided, since the lowest states are too close to rank with confidence.", "The gap depends on the order: in r²SCAN+U+rVV10 and on the same k-points, another state, with a net moment of 5.0 μB per formula unit, has a gap that is 0.26 eV narrower."], "on_the_method": {"known_error": "We have no test on magnets or on bands as narrow as its electrons' and holes', whose masses depend strongly on the functional and the U, and whose real carriers often hop as small polarons."}}, "run_times": {"this_property": ["r²SCAN+U+rVV10 single point with band energies, 5 runs (16 atoms, 96 k-points, spin-polarised): from 16 s (bands at 44 k-points) to 2.5 min (bands at 260 k-points) on 16 vCPUs, summing to 7.7 min.", "BoltzTraP2, band interpolation and Boltzmann transport (16 atoms, 12 bands, 551 irreducible k-points): 8 s on 4 vCPUs (Intel Xeon).", "Together these used 2.1 vCPU-hours."]}}